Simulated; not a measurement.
{"formula": "La3CmO4Cl4", "space_group": "Pmm2", "property": "band gap", "method": {"name": "HSE06, without phonons or spin–orbit coupling, but for the values that name the coupling", "program": "dft", "known_error": "We have no test on such magnets, and in our tests on four magnetic dioxides of actinides HSE06 missed the measured gap by 0.3 eV on average."}, "notes": ["Whether the gap is direct is judged in the zone of the magnetic cell, which is twice as large as the crystal's primitive cell and folds its bands.", "That is with the moments along c, and is only an estimate, since a magnet's band edges may be other states in the two methods.", "The remaining notes are on the crystal's structure and ground state.", "Nearly all the compounds of Cm from which the hull is built are copies of like elements' compounds, so a missing competing phase is likelier than usual.", "r²SCAN can choose the wrong magnetic order, or give one to a crystal that really has none."], "structure": {"cell": {"a": 4.088, "b": 8.171, "c": 6.918}, "sites": [["La", "1a", 0, 0, 0], ["La", "2h", 0.5, 0.2515, 0.3527], ["Cm", "1b", 0, 0.5, 0.0075], ["O", "1c", 0.5, 0, 0.1769], ["O", "1d", 0.5, 0.5, 0.1736], ["O", "2g", 0, 0.2544, 0.1756], ["Cl", "1a", 0, 0, 0.5449], ["Cl", "1b", 0, 0.5, 0.5514], ["Cl", "2h", 0.5, 0.2529, 0.8104]], "relaxed_in": "r²SCAN", "starting_structure": "a guess, made by putting other elements into another crystal's structure, with its cell estimated from like compounds, by learned potentials and a fit to DFT's volumes"}, "values": {"band_gap_eV": 5.59, "gap_type": "indirect", "least_direct_gap_eV": 5.65, "band_gap_with_spin_orbit_eV": 4.98}, "ground_state": {"method": "r²SCAN", "program": "dft", "energy_above_hull_meV_per_atom": 4, "band_gap_eV": 4.12, "band_gap_with_spin_orbit_eV": 3.51, "magnetic_order": "antiferromagnetic"}, "notes_on_the_results": {"notes": ["The gap with spin–orbit coupling is HSE06's, less the 0.61 eV that the coupling takes from the gap in r²SCAN on this structure."]}, "run_times": {"this_property": ["HSE06 single point with band energies (24 atoms, 3×3×3 k-mesh, bands at 7 k-points, spin-polarised): 20 min on 16 vCPUs (Intel Xeon)."]}}